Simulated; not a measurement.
{"formula": "Ag2MgGeS4", "space_group": "I-4", "property": "spin–orbit splittings at the band edges", "method": {"name": "r²SCAN with spin–orbit coupling", "program": "dft", "known_error": "In our tests on 11 semiconductors with no atom heavier than tellurium, r²SCAN's split-off energies were typically 5% under the measured ones (in Carrier and Wei, arXiv:cond-mat/0403409), while its gaps are usually too narrow, and its spin splittings have had only one test against measurement (Sakano et al., arXiv:1205.3005)."}, "notes": ["The bands, and so the gap, were made self-consistent with spin–orbit coupling, with no atom moved.", "Coordinates of k are in the reciprocal axes of the conventional cell.", "The remaining notes are on the crystal's structure and ground state.", "r²SCAN puts Cu's and Ag's filled d levels too high, so such a compound's gap is typically 0.6 to 1.1 eV too narrow, and can close."], "structure": {"cell": {"a": 5.756, "c": 10.804}, "sites": [["Ag", "2a", 0, 0, 0], ["Ag", "2c", 0, 0.5, 0.25], ["Mg", "2b", 0, 0, 0.5], ["Ge", "2d", 0, 0.5, 0.75], ["S", "8g", 0.217, 0.269, 0.6314]], "relaxed_in": "r²SCAN", "starting_structure": "a calculated one, made by putting other elements into a structure from the Materials Project or the Crystallography Open Database and relaxing it with the learned potential PET-OMat"}, "values": {"r²SCAN_gap_without_the_coupling_eV": 1.74, "r²SCAN_gap_with_the_coupling_eV": 1.73, "valence_top_at": "near k = (0.04, 0.01, 0)", "conduction_bottom_at": "Γ", "valence_spin_splitting_meV": 6, "valence_spin_splitting_coefficient_α_eV_Å": 0.08, "conduction_spin_splitting_meV": 0, "conduction_spin_splitting_coefficient_α_eV_Å": "under 0.05"}, "ground_state": {"method": "r²SCAN", "program": "dft", "energy_above_hull_meV_per_atom": 3, "magnetic_order": "none"}, "notes_on_the_results": {"notes": ["Without the coupling, the valence edge at Γ has three levels within 210 meV. With it, the second pair of levels there lies 202 meV lower than the first, and the third 229 meV lower. The closest fit to one threefold level has a split-off energy of 46 meV. That doesn't count as a value, since unrelated levels can fit so small an energy by chance.", "Without the coupling, the conduction edge isn't a threefold level that lies clear of the other bands, so it gets no split-off energy.", "Spins at the valence edge: the band's two branches lie 6.2 meV apart. The edge lies 0.040 Å⁻¹ from Γ, where time reversal makes them meet, and 1.6 meV higher than the band there. Near Γ they part by 2αk, with a linear coefficient α of 0.08 eV Å across [0 0 1] and next to nothing along it. The spins turn the opposite way to k as k goes round the point, in Dresselhaus's pattern. Their component along any one axis makes up at most 50% of their squared length, with each direction of k weighted by its splitting squared.", "Spins at the conduction edge: the band's two branches lie within 1 meV of each other. Near Γ they have no splitting that is linear in k, or one with a coefficient under 0.05 eV Å."]}, "run_times": {"this_property": ["r²SCAN+SOC single point with band energies (8 atoms, 4×4×4 k-mesh, with a search for the band edges): 63 s on 16 vCPUs (AMD EPYC)."]}}